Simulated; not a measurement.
{"formula": "CaYPdCu", "space_group": "Amm2", "property": "optical response and colour of a metal", "method": {"name": "r²SCAN", "program": "dft", "known_error": "In our tests on 21 metals, its reflectance near 633 nm missed the measured one by 4 percentage points in the median, but by 19 to 28 in copper, TiN and AuAl₂, and in an earlier test by 38 in VN."}, "notes": ["The spectrum is that of independent particles, without local fields or spin–orbit coupling. The free electrons' damping isn't calculated, but taken as 0.1 eV. The transitions between bands are smeared by 0.1 eV, and their lifetimes, which would smooth peaks and dips, are left out.", "A reflectance is a flat surface's at normal incidence, and the colour is that of its mirror reflection in daylight. They and ε are means over polarisations. The film is free-standing and has that mean ε, and the sunlight is AM1.5G. The sphere is far smaller than the wavelength, and a value for a range is a mean over photon energy.", "r²SCAN puts the filled d bands of Cu too high, so any transitions from them begin too low, in a true metal by some tenths of an eV.", "The lowest plasmon is taken as the first energy at which ε₁ rises through zero with an ε₂ under 2, or under 5 if that zero is sharp. The strongest peak of energy loss can lie far higher. Over 8 eV ε₁ often grazes zero, so the plasmon can be many eV wide, and another zero could have counted. Its energy hasn't been tested against measurement."], "structure": {"cell": {"a": 4.313, "b": 3.898, "c": 10.773}, "sites": [["Ca", "2a", 0, 0, 0], ["Y", "2b", 0.5, 0, 0.2791], ["Pd", "2a", 0, 0, 0.7177], ["Cu", "2b", 0.5, 0, 0.5737]], "relaxed_in": "r²SCAN", "starting_structure": "a calculated one from the Alexandria database"}, "values": {"unscreened_plasma_energy_of_free_electrons_eV": 4.17, "least_unscreened_plasma_energy_over_polarisations_eV": 3.37, "polarisation_of_plasmon_and_onset": "along a", "lowest_plasmon_eV": 11.23, "interband_onset_eV": null, "reflectance_percent": {"450 nm": 48, "550 nm": 56, "633 nm": 57, "650 nm": 58}, "permittivity_at_633_nm": {"ε1": -5.8, "ε2": 13}, "interband_ε2": {"0.5 eV": 48, "0.75 eV": 52, "1 eV": 35, "1.25 eV": 26, "1.5 eV": 18, "2 eV": 12, "3 eV": 7.4, "5 eV": 4.7}, "plasmonic_quality_−ε1/ε2_at_633_nm": 0.46, "colour_CIELAB": {"L*": 79, "a*": 0, "b*": 6, "C*": 6}, "sunlight_absorbed_by_an_opaque_piece_percent": 38, "daylight_through_a_10_nm_film_percent": 36, "width_of_hyperbolic_range_eV": 0.0, "absorption_of_a_small_sphere_in_water_um2_per_um3": {"400 to 700 nm": 27, "700 to 1350 nm": 5.9}, "mean_interband_ε2_from_800_to_2500_nm": 36}, "ground_state": {"method": "r²SCAN", "program": "dft", "energy_above_hull_meV_per_atom": 41, "magnetic_order": "none"}, "notes_on_the_results": {"notes": ["The free electrons' plasma energy is 4.17 eV (4.8 along a, 4.2 along b and 3.4 along c). The plasmon is given for light polarised along a, where the crystal conducts best. That polarisation's ε₁ first rises through zero at 6.38 eV, but with an ε₂ of 2.2 that is too damped to count as a plasmon. With such a loss a zero counts only if its width is under a fifth of its energy, and this one's width is 1.55 eV. The lowest zero that is sharp, or has little loss, is the plasmon at 11.23 eV.", "Up to 8 eV, the mean ε₂ of the transitions between bands has a local peak of 55 at 0.6 eV. For light polarised along a, the ε₂ of the transitions between bands is already over 1 at 0.3 eV, the lowest energy that is looked at, so no onset is given. A clear window, in which it stays under 1 just above the plasmon, is looked for only where the plasmon lies under 5 eV.", "At 633 nm, depending on the polarisation, it reflects 61% along a, 54% along b and 58% along c, a contrast of 7 points.", "The absorption of a small sphere of it in water has no strong, clear peak between 0.5 and 5 eV, but rises to 103 μm² per μm³ by 5 eV. The sphere's plasmon needs ε₁ near −3.5 and a small ε₂.", "From 6.39 eV to 6.95 eV, ε₁ is negative for one polarisation and positive for another, and that is the widest of several such stretches. But to count as hyperbolic it has to be larger in size than ε₂ in both, and no such range is 0.05 eV wide. Within that stretch it comes nearest at 6.72 eV, where ε is 0.42 + 2.9i along a, −0.58 + 2.7i along b and −0.67 + 2.5i along c."]}, "run_times": {"this_property": ["r²SCAN single point with independent-particle optics (4 atoms, 672 k-points, 336-point k-mesh for the optics, 72 bands, k·p interpolation between the k-points): 50 s on 4 vCPUs (AMD EPYC)."]}}